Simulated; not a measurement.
{"formula": "Nb6VRu5", "space_group": "Cmmm", "property": "Bader charges", "method": {"name": "r²SCAN, with Bader's analysis of the density", "program": "our DFT code", "known_error": "In our tests on over 100 crystals, our DFT code's and VASP's mean charges of an element differed by 0.01 e in the median, and by about 0.3 e at most, in perchlorates, where our DFT code's match a calculation with all the electrons."}, "notes": ["Sites are numbered by element in the order of the structure's list, and are given only where an element's atoms differ by 0.05 e or more.", "A Bader charge is not an oxidation state: in a salt it's usually smaller, and in an alloy it also counts how the atoms share the space.", "Our own script averages the atoms' charges, and gives any maximum of the density on a bond between two like atoms of a non-metal or metalloid to those atoms.", "Electrons between the atoms, as in an electride, count as an atom's unless the density has a maximum there."], "structure": {"cell": {"a": 4.443, "b": 13.381, "c": 6.327}, "sites": [["Nb", "4k", 0, 0, 0.2447], ["Nb", "8n", 0, 0.3377, 0.246], ["V", "2b", 0.5, 0, 0], ["Ru", "2c", 0.5, 0, 0.5], ["Ru", "4i", 0, 0.1694, 0], ["Ru", "4j", 0, 0.1698, 0.5]], "relaxed_in": "r²SCAN", "starting_structure": "a calculated one from the Alexandria database"}, "values": {"mean_charges_e": {"Nb": 0.96, "V": 0.32, "Ru": -1.21}, "charges_of_unlike_sites_e": {"Nb1": 0.85, "Nb2": 1.01, "Ru1": -1.29, "Ru2": -1.28, "Ru3": -1.11}, "mean_basin_volumes_Å3": {"Nb": 13.9, "V": 11.9, "Ru": 18.6}}, "ground_state": {"method": "r²SCAN", "program": "our DFT code", "energy_above_hull_meV_per_atom": 34, "magnetic_order": "none"}, "run_times": {"this_property": ["Our DFT code, r²SCAN single point with Bader charges (12 atoms, 480 k-points): 22 s on 16 vCPUs (Intel Xeon)."]}}